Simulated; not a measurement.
{"formula": "SrPdTe", "space_group": "P6_3/mmc", "property": "effective masses", "method": {"name": "r²SCAN+rVV10 without spin–orbit coupling or phonons, as the bare bands' conductivity masses, averaged over each edge's carriers at 300 K", "program": "The DFT code and BoltzTraP2 26.3.1"}, "notes": ["A carrier's mass is the harmonic mean over directions.", "The distance to the next band is the least at one k-point, among the states within 0.1 eV of the edge.", "Spin–orbit coupling on its heavy atoms can change the masses markedly.", "Spin–orbit coupling splits a degenerate valence top, and can make the holes' density-of-states mass lighter.", "The remaining notes are on the crystal's structure and ground state.", "Without spin–orbit coupling, a narrow gap in r²SCAN+rVV10 of a compound of Sb, Te, Hg or Tl can be too wide as well as too narrow.", "With spin–orbit coupling a gap in r²SCAN+rVV10 is usually too narrow, so it needn't be nearer the real one than the gap without."], "caution": "Some of these results are doubtful; see the notes after them.", "structure": {"cell": {"a": 4.63, "c": 8.432}, "sites": [["Sr", "2a", 0, 0, 0], ["Pd", "2c", "1/3", "2/3", 0.25], ["Te", "2d", "1/3", "2/3", 0.75]], "relaxed_in": "r²SCAN+rVV10", "starting_structure": "a calculated one from the Alexandria database"}, "values": {"electron_mass_mₑ": 0.058, "electron_masses_by_direction_mₑ": {"in the ab plane": 0.04, "along c": 0.6}, "electron_density_of_states_mass_mₑ": 0.079, "effective_density_of_conduction_states_at_300_K_per_cm3": 5.6e+17, "conduction_bottom_at": "Γ", "distance_to_the_next_conduction_band_eV": 0.5, "hole_mass_mₑ": 0.17, "hole_masses_by_direction_mₑ": {"in the ab plane": 0.12, "along c": 0.96}, "hole_density_of_states_mass_mₑ": 0.34, "effective_density_of_valence_states_at_300_K_per_cm3": 5e+18, "valence_top_at": "Γ", "distance_to_the_next_valence_band_eV": 0.0}, "ground_state": {"method": "r²SCAN+rVV10", "program": "dft", "energy_above_hull_meV_per_atom": 67, "magnetic_order": "none"}, "notes_on_the_results": {"notes": ["Two bands meet at the valence top, to within 5 meV.", "Spin–orbit coupling may invert these bands, which would make these masses false.", "The gap of these bands, 0.11 eV, is well under HSE06's with spin–orbit coupling, 0.38, so a light band's mass is probably too light."], "on_the_method": {"known_error": "These bands' gap is far from HSE06's, which our tests don't cover, and a light band's mass can then be off by a factor of two or more."}}, "run_times": {"this_property": ["r²SCAN+rVV10 single point with band energies, 4 runs (6 atoms, 196 k-points): from 6 s (bands at 36 k-points) to 11 s (bands at 66 k-points) on 4 vCPUs (AMD EPYC), summing to 34 s.", "r²SCAN+rVV10 single point with band energies, 2 runs (6 atoms, 196 k-points, bands at 320 k-points): 8 s each on 16 vCPUs (AMD EPYC).", "BoltzTraP2, band interpolation and Boltzmann transport (6 atoms, 6 bands, 276 irreducible k-points): 21 s on 4 vCPUs (AMD EPYC).", "Together these used 7.9 vCPU-minutes."]}}